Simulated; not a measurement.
{"formula": "PbMnO3", "space_group": "C2/c", "property": "magnetic ground state among collinear orders", "method": {"name": "r²SCAN+U (U = 1.7 eV on Mn)", "program": "dft", "known_error": "On oxides and halides with a U in our tests, it told rightly whether a magnet has a net moment or is an antiferromagnet in 158 of 184, missed measured ordered moments by 0.3 μB on average, and gave an order to 10 of 11 that really have none. Its competing phases and elements may have used any of our builds. Put on one zero, their energies agreed within 0.13 meV per atom in nine of ten, but about one magnetic run in fifty ended in another state."}, "notes": ["The moments are spins alone, and a site's is that within a sphere whose radius is about 0.4 of its atom's shortest bond.", "A label such as Mn1 counts that element's sites, in the structure's order.", "The values with spin–orbit coupling rest on a further run, with no atom moved and the spins started along c. All the others leave it out.", "A real form can lie above another if it is made at high pressure or temperature. DFT can also misrank two forms, as r²SCAN puts rutile above anatase, and hcp Co above bcc.", "In our tests on oxides, the gap in r²SCAN with a U missed measured ones by 0.5 eV on average, and was about as often too wide as too narrow."], "caution": "Some of these results are doubtful; see the notes after them.", "structure": {"cell": {"a": 5.488, "b": 9.525, "c": 13.564, "beta": 91.44}, "sites": [["Pb", "4e", 0, 0.0049, 0.25], ["Pb", "8f", -0.0005, 0.3313, 0.5853], ["Mn", "4a", 0, 0, 0], ["Mn", "8f", 0.0121, 0.3368, 0.1566], ["O", "4e", 0, 0.4842, 0.25], ["O", "8f", 0.0361, 0.17, 0.0761], ["O", "8f", 0.2109, 0.0806, 0.9064], ["O", "8f", 0.2171, 0.4231, 0.4333], ["O", "8f", 0.2215, 0.2632, 0.2584]], "relaxed_in": "r²SCAN+U (U = 1.7 eV on Mn)", "starting_structure": "a calculated one from the Materials Project"}, "values": {"magnetic_order": "antiferromagnetic", "kind_of_order_is_decided_in_this_method": true, "net_moment_μB_per_formula_unit": 0.0, "site_moments_μB": {"Mn1": [2.53, -2.53], "Mn2": [2.56, -2.56], "O4": [0.03, -0.03]}, "with_spin_orbit": {"sizes_of_spin_moments_μB": {"Mn": 2.55}}, "without_it_on_the_same_k_points": {"sizes_of_spin_moments_μB": {"Mn": 2.55}}, "list_of_orders": [{"order": "the ground state's order (spins opposed in all of the Mn2–Mn2 pairs at 2.56 Å, all of the Mn1–Mn2 pairs at 3.80 Å and all at 3.86 Å)", "energy_meV_per_magnetic_atom": -13.1}, {"order": "spins opposed in none of the Mn2–Mn2 pairs at 2.56 Å, all of the Mn1–Mn2 pairs at 3.80 Å and all at 3.86 Å", "energy_meV_per_magnetic_atom": -11.8}, {"order": "spins opposed in all of the Mn2–Mn2 pairs at 2.56 Å, half of the Mn1–Mn2 pairs at 3.80 Å and all at 3.86 Å", "energy_meV_per_magnetic_atom": -11.6}, {"order": "parallel spins", "energy_meV_per_magnetic_atom": 0}]}, "ground_state": {"method": "r²SCAN+U", "program": "dft", "energy_above_hull_meV_per_atom": 91}, "notes_on_the_results": {"notes": ["By their coarse meshes of k-points, the list's energies can be several meV off.", "The crystal lies 91 meV per atom above another structure of this formula, one from Alexandria in space group R-3.", "Spins are opposed in all of the Mn2–Mn2 pairs at 2.54 Å. The spins form alternating (001) layers, 2.1 to 2.5 Å apart. The pairs that O bridges at over 140° are Mn–O–Mn at 3.79 to 3.85 Å (164 to 170°), all opposed.", "This is the lowest state found from 26 collinear starts. The list's distances and energies, per Mn, are from rougher runs with fewer k-points, on the structure relaxed from parallel spins. With the two compared states relaxed and with the full k-points, this state lies 21 meV per Mn below parallel spins. In rougher runs, whose k-points may differ, another magnetic order lies only 1.4 meV per Mn above the one that is given, and has a gap in r²SCAN+U that is about 0.3 eV narrower. The list leaves out further states, from −9.8 up."]}}